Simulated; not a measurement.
{"material": "amorphous Al₀.₅B₀.₅O₀.₉₁N₀.₃₉ on 4H-SiC", "family": "amorphous insulators on GaN and silicon carbide", "design": {"channel": "4H-SiC", "host": "B", "guest": "Al", "share": 0.5, "nitrogen": 0.3}, "what": "one periodic stack of amorphous Al₀.₅B₀.₅O₀.₉₁N₀.₃₉ and 4H-SiC(0001), with two interfaces", "formula": "Al27B27C120H24N24O57Si120", "method": "Quenched from the melt with the learned potential PET-MAD, and partly relaxed in r²SCAN with the channel's inner planes held. The barriers use this stack's line-up, HSE06 edges for the channel, and dielectric-dependent PBE0 edges for the vibrating glass. The channel is two mirrored halves, whose backs are capped with hydrogen and face each other across a gap.", "check_against_measurements": {"summary": "Barriers for holes were compared with 18 photoemission values from three groups, mostly of simple oxides on GaN. A change of insulator within one group's values was 0.63 eV off, against 1.03 eV for predicting no change, but among the metal oxides alone it was hardly better than predicting no change. Barriers for electrons failed the same check (1.6 eV off, no better than no change), and oxynitrides, the interface's own dipole and the other properties are unchecked.", "properties": {"barrier for holes": {"bar": "missed, with an error in a change of 0.63 eV, where 0.5 was allowed and predicting no change gives 1.03", "least_change_taken_as_resolved": "0.65 eV"}}, "failed": {"barrier for electrons": "an error in a change of 1.63 eV, against a bar of 0.50 and 1.60 for predicting no change"}}, "known_limit": "Against 12 measured cases on GaN and SiC, ten of this method's conduction edges were within about 0.8 eV, as often high as low. MgO's was about 3 eV too low, and that of an oxide of Al and Ti 1.5 eV too high. So a change in the barrier for electrons between insulators was no better than predicting none.", "caveats": ["By our own rule, a cell is partly crystallised if its cations' strongest Bragg peak is over half a perfect crystal's. Glassy ones have 0.15 to 0.4 of it, and some lie between.", "The hybrid's gaps of these glasses can miss those of real films by about 2 eV either way. Silica's is 9.9 eV against a measured 8.9 (Afanas'ev and Stesmans, 2000), and MgO's barriers on GaN are 2.3 eV for holes and 0.1 for electrons, against a measured 1.2 and 2.8 (Supardan and colleagues, 2019)."], "against_photoemission": "This very pair wasn't compared. In the check's Al₂O₃ on 4H-SiC, the insulator's conduction edge over the channel's valence edge is 0.82 eV below one group's measured value, and the barrier for holes is 0.71 eV above one group's measured value. In the check's Al₂Hf₂O₇ on 4H-SiC, the insulator's conduction edge over the channel's valence edge is 0.24 eV below one group's measured value, and the barrier for holes is 1.01 eV above one group's measured value. Nitrogen moves the valence edge, and this design may miss by another amount.", "quench_ps": 13.8, "partly_crystallised": false, "strongest_bragg_peak_of_the_cations": 0.191, "barriers_ev": {"electrons": 1.251, "holes": 2.4}, "r2scan_gap_at_one_k_point_ev": 2.243, "largest_force_left_ev_angstrom": 0.095, "structure_from_learned_potential": {"lattice_angstrom": [[9.228, 5.328, 0.0], [-9.228, 5.328, 0.0], [0.0, 0.0, 45.462]], "sites_fractional": [["Si", 0.0027, 0.5016, 0.6042], ["Si", 0.1661, 0.839, 0.6021], ["Si", 0.995, 0.9988, 0.6025], ["Si", 0.1662, 0.3374, 0.6017], ["Si", 0.3331, 0.6793, 0.6044], ["Si", 0.3317, 0.1704, 0.6013], ["Si", 0.4908, 0.5029, 0.6056], ["Si", 0.6687, 0.8438, 0.6036], ["Si", 0.5054, 0.0124, 0.6015], ["Si", 0.6665, 0.3362, 0.5993], ["Si", 0.8289, 0.6621, 0.6031], ["Si", 0.8403, 0.1811, 0.6024], ["C", 0.1644, 0.671, 0.5895], ["C", 0.3355, 0.0048, 0.5887], ["C", 0.1638, 0.1664, 0.5888], ["C", 0.3323, 0.5085, 0.5894], ["C", 0.5031, 0.8425, 0.5897], ["C", 0.4977, 0.3391, 0.589], ["C", 0.6637, 0.6713, 0.5914], ["C", 0.8329, 0.0078, 0.5895], ["C", 0.6699, 0.1717, 0.5876], ["C", 0.8352, 0.5018, 0.5883], ["C", 0.9958, 0.8322, 0.5891], ["C", 0.0025, 0.3394, 0.5876], ["Si", 0.1657, 0.6665, 0.5479], ["Si", 0.3338, 0.0006, 0.547], ["Si", 0.166, 0.1664, 0.5473], ["Si", 0.3334, 0.502, 0.548], ["Si", 0.5006, 0.8346, 0.5476], ["Si", 0.4991, 0.335, 0.5474], ["Si", 0.6656, 0.6674, 0.5484], ["Si", 0.8331, 0.0014, 0.5476], ["Si", 0.6675, 0.1671, 0.5466], ["Si", 0.8346, 0.5008, 0.5472], ["Si", 0.9989, 0.8323, 0.5475], ["Si", 0.0004, 0.3346, 0.547], ["C", 0.1667, 0.5, 0.5337], ["C", 0.3333, 0.8333, 0.5337], ["C", 0.1667, 1.0, 0.5337], ["C", 0.3333, 0.3333, 0.5337], ["C", 0.5, 0.6667, 0.5337], ["C", 0.5, 0.1667, 0.5337], ["C", 0.6667, 0.5, 0.5337], ["C", 0.8333, 0.8333, 0.5337], ["C", 0.6667, 1.0, 0.5337], ["C", 0.8333, 0.3333, 0.5337], ["C", 0.0, 0.6667, 0.5337], ["C", 0.0, 0.1667, 0.5337], ["Si", 0.1667, 0.5, 0.492], ["Si", 0.3333, 0.8333, 0.492], ["Si", 0.1667, 1.0, 0.492], ["Si", 0.3333, 0.3333, 0.492], ["Si", 0.5, 0.6667, 0.492], ["Si", 0.5, 0.1667, 0.492], ["Si", 0.6667, 0.5, 0.492], ["Si", 0.8333, 0.8333, 0.492], ["Si", 0.6667, 1.0, 0.492], ["Si", 0.8333, 0.3333, 0.492], ["Si", 0.0, 0.6667, 0.492], ["Si", 0.0, 0.1667, 0.492], ["C", 0.1667, 0.6667, 0.4782], ["C", 0.3333, 0.0, 0.4782], ["C", 0.1667, 0.1667, 0.4782], ["C", 0.3333, 0.5, 0.4782], ["C", 0.5, 0.8333, 0.4782], ["C", 0.5, 0.3333, 0.4782], ["C", 0.6667, 0.6667, 0.4782], ["C", 0.8333, 0.0, 0.4782], ["C", 0.6667, 0.1667, 0.4782], ["C", 0.8333, 0.5, 0.4782], ["C", 0.0, 0.8333, 0.4782], ["C", 0.0, 0.3333, 0.4782], ["Si", 0.1667, 0.6667, 0.4366], ["Si", 0.3333, 0.0, 0.4366], ["Si", 0.1667, 0.1667, 0.4366], ["Si", 0.3333, 0.5, 0.4366], ["Si", 0.5, 0.8333, 0.4366], ["Si", 0.5, 0.3333, 0.4366], ["Si", 0.6667, 0.6667, 0.4366], ["Si", 0.8333, 0.0, 0.4366], ["Si", 0.6667, 0.1667, 0.4366], ["Si", 0.8333, 0.5, 0.4366], ["Si", 0.0, 0.8333, 0.4366], ["Si", 0.0, 0.3333, 0.4366], ["C", 1.0, 0.5, 0.4229], ["C", 0.1667, 0.8333, 0.4229], ["C", 0.0, 0.0, 0.4229], ["C", 0.1667, 0.3333, 0.4229], ["C", 0.3333, 0.6667, 0.4229], ["C", 0.3333, 0.1667, 0.4229], ["C", 0.5, 0.5, 0.4229], ["C", 0.6667, 0.8333, 0.4229], ["C", 0.5, 1.0, 0.4229], ["C", 0.6667, 0.3333, 0.4229], ["C", 0.8333, 0.6667, 0.4229], ["C", 0.8333, 0.1667, 0.4229], ["Si", 1.0, 0.5, 0.3813], ["Si", 0.1667, 0.8333, 0.3813], ["Si", 0.0, 0.0, 0.3813], ["Si", 0.1667, 0.3333, 0.3813], ["Si", 0.3333, 0.6667, 0.3813], ["Si", 0.3333, 0.1667, 0.3813], ["Si", 0.5, 0.5, 0.3813], ["Si", 0.6667, 0.8333, 0.3813], ["Si", 0.5, 1.0, 0.3813], ["Si", 0.6667, 0.3333, 0.3813], ["Si", 0.8333, 0.6667, 0.3813], ["Si", 0.8333, 0.1667, 0.3813], ["C", 0.1667, 0.6667, 0.3674], ["C", 0.3333, 0.0, 0.3674], ["C", 0.1667, 0.1667, 0.3674], ["C", 0.3333, 0.5, 0.3674], ["C", 0.5, 0.8333, 0.3674], ["C", 0.5, 0.3333, 0.3674], ["C", 0.6667, 0.6667, 0.3674], ["C", 0.8333, 0.0, 0.3674], ["C", 0.6667, 0.1667, 0.3674], ["C", 0.8333, 0.5, 0.3674], ["C", 0.0, 0.8333, 0.3674], ["C", 0.0, 0.3333, 0.3674], ["H", 0.1667, 0.6667, 0.3438], ["H", 0.3333, 0.0, 0.3438], ["H", 0.1667, 0.1667, 0.3438], ["H", 0.3333, 0.5, 0.3438], ["H", 0.5, 0.8333, 0.3438], ["H", 0.5, 0.3333, 0.3438], ["H", 0.6667, 0.6667, 0.3438], ["H", 0.8333, 0.0, 0.3438], ["H", 0.6667, 0.1667, 0.3438], ["H", 0.8333, 0.5, 0.3438], ["H", 0.0, 0.8333, 0.3438], ["H", 0.0, 0.3333, 0.3438], ["Si", 0.0093, 0.4978, 0.0005], ["Si", 0.1659, 0.8304, 0.9981], ["Si", 0.0014, 0.0009, 0.0035], ["Si", 0.1641, 0.3287, 0.0022], ["Si", 0.3398, 0.6719, 0.9992], ["Si", 0.33, 0.1657, 0.9996], ["Si", 0.5006, 0.4949, 0.9973], ["Si", 0.6699, 0.8373, 0.9992], ["Si", 0.4996, 0.0036, 0.0004], ["Si", 0.6674, 0.3321, 1.0], ["Si", 0.834, 0.6716, 0.9953], ["Si", 0.8336, 0.1711, 0.9993], ["C", 0.1717, 0.6679, 0.0135], ["C", 0.3303, 0.9989, 0.013], ["C", 0.1686, 0.1662, 0.0159], ["C", 0.3363, 0.5018, 0.0121], ["C", 0.503, 0.8359, 0.0136], ["C", 0.5005, 0.3313, 0.0133], ["C", 0.6661, 0.6664, 0.0117], ["C", 0.8331, 0.0027, 0.0138], ["C", 0.667, 0.1679, 0.0143], ["C", 0.8376, 0.5026, 0.011], ["C", 0.9997, 0.8303, 0.0132], ["C", 0.9991, 0.3315, 0.0156], ["Si", 0.1678, 0.6669, 0.0552], ["Si", 0.3323, 0.9997, 0.0549], ["Si", 0.1674, 0.1667, 0.0564], ["Si", 0.3346, 0.5012, 0.0547], ["Si", 0.5004, 0.8333, 0.0552], ["Si", 0.5001, 0.3329, 0.055], ["Si", 0.6667, 0.6664, 0.0542], ["Si", 0.8327, 0.0006, 0.0555], ["Si", 0.6668, 0.1671, 0.0555], ["Si", 0.8342, 0.5011, 0.0542], ["Si", 0.9997, 0.8316, 0.0549], ["Si", 0.9993, 0.3328, 0.0561], ["C", 0.1667, 0.5, 0.0691], ["C", 0.3333, 0.8333, 0.0691], ["C", 0.1667, 1.0, 0.0691], ["C", 0.3333, 0.3333, 0.0691], ["C", 0.5, 0.6667, 0.0691], ["C", 0.5, 0.1667, 0.0691], ["C", 0.6667, 0.5, 0.0691], ["C", 0.8333, 0.8333, 0.0691], ["C", 0.6667, 1.0, 0.0691], ["C", 0.8333, 0.3333, 0.0691], ["C", 0.0, 0.6667, 0.0691], ["C", 0.0, 0.1667, 0.0691], ["Si", 0.1667, 0.5, 0.1108], ["Si", 0.3333, 0.8333, 0.1108], ["Si", 0.1667, 1.0, 0.1108], ["Si", 0.3333, 0.3333, 0.1108], ["Si", 0.5, 0.6667, 0.1108], ["Si", 0.5, 0.1667, 0.1108], ["Si", 0.6667, 0.5, 0.1108], ["Si", 0.8333, 0.8333, 0.1108], ["Si", 0.6667, 1.0, 0.1108], ["Si", 0.8333, 0.3333, 0.1108], ["Si", 0.0, 0.6667, 0.1108], ["Si", 0.0, 0.1667, 0.1108], ["C", 0.1667, 0.6667, 0.1246], ["C", 0.3333, 0.0, 0.1246], ["C", 0.1667, 0.1667, 0.1246], ["C", 0.3333, 0.5, 0.1246], ["C", 0.5, 0.8333, 0.1246], ["C", 0.5, 0.3333, 0.1246], ["C", 0.6667, 0.6667, 0.1246], ["C", 0.8333, 0.0, 0.1246], ["C", 0.6667, 0.1667, 0.1246], ["C", 0.8333, 0.5, 0.1246], ["C", 0.0, 0.8333, 0.1246], ["C", 0.0, 0.3333, 0.1246], ["Si", 0.1667, 0.6667, 0.1662], ["Si", 0.3333, 0.0, 0.1662], ["Si", 0.1667, 0.1667, 0.1662], ["Si", 0.3333, 0.5, 0.1662], ["Si", 0.5, 0.8333, 0.1662], ["Si", 0.5, 0.3333, 0.1662], ["Si", 0.6667, 0.6667, 0.1662], ["Si", 0.8333, 0.0, 0.1662], ["Si", 0.6667, 0.1667, 0.1662], ["Si", 0.8333, 0.5, 0.1662], ["Si", 0.0, 0.8333, 0.1662], ["Si", 0.0, 0.3333, 0.1662], ["C", 1.0, 0.5, 0.1799], ["C", 0.1667, 0.8333, 0.1799], ["C", 0.0, 0.0, 0.1799], ["C", 0.1667, 0.3333, 0.1799], ["C", 0.3333, 0.6667, 0.1799], ["C", 0.3333, 0.1667, 0.1799], ["C", 0.5, 0.5, 0.1799], ["C", 0.6667, 0.8333, 0.1799], ["C", 0.5, 1.0, 0.1799], ["C", 0.6667, 0.3333, 0.1799], ["C", 0.8333, 0.6667, 0.1799], ["C", 0.8333, 0.1667, 0.1799], ["Si", 1.0, 0.5, 0.2215], ["Si", 0.1667, 0.8333, 0.2215], ["Si", 0.0, 0.0, 0.2215], ["Si", 0.1667, 0.3333, 0.2215], ["Si", 0.3333, 0.6667, 0.2215], ["Si", 0.3333, 0.1667, 0.2215], ["Si", 0.5, 0.5, 0.2215], ["Si", 0.6667, 0.8333, 0.2215], ["Si", 0.5, 1.0, 0.2215], ["Si", 0.6667, 0.3333, 0.2215], ["Si", 0.8333, 0.6667, 0.2215], ["Si", 0.8333, 0.1667, 0.2215], ["C", 0.1667, 0.6667, 0.2354], ["C", 0.3333, 0.0, 0.2354], ["C", 0.1667, 0.1667, 0.2354], ["C", 0.3333, 0.5, 0.2354], ["C", 0.5, 0.8333, 0.2354], ["C", 0.5, 0.3333, 0.2354], ["C", 0.6667, 0.6667, 0.2354], ["C", 0.8333, 0.0, 0.2354], ["C", 0.6667, 0.1667, 0.2354], ["C", 0.8333, 0.5, 0.2354], ["C", 0.0, 0.8333, 0.2354], ["C", 0.0, 0.3333, 0.2354], ["H", 0.1667, 0.6667, 0.2589], ["H", 0.3333, 0.0, 0.2589], ["H", 0.1667, 0.1667, 0.2589], ["H", 0.3333, 0.5, 0.2589], ["H", 0.5, 0.8333, 0.2589], ["H", 0.5, 0.3333, 0.2589], ["H", 0.6667, 0.6667, 0.2589], ["H", 0.8333, 0.0, 0.2589], ["H", 0.6667, 0.1667, 0.2589], ["H", 0.8333, 0.5, 0.2589], ["H", 0.0, 0.8333, 0.2589], ["H", 0.0, 0.3333, 0.2589], ["N", 0.158, 0.629, 0.9032], ["O", 0.7197, 0.3402, 0.7322], ["O", 0.9641, 0.3874, 0.7578], ["O", 0.4265, 0.2008, 0.7282], ["Al", 0.0067, 0.8736, 0.8203], ["O", 0.3856, 0.9751, 0.7098], ["B", 0.9208, 0.1909, 0.6909], ["N", 0.0356, 0.4833, 0.9623], ["O", 0.6411, 0.8033, 0.8695], ["O", 0.97, 0.9753, 0.6375], ["Al", 0.1324, 0.1394, 0.7749], ["B", 0.3931, 0.1436, 0.7784], ["N", 0.7114, 0.3829, 0.8514], ["N", 0.6642, 0.3251, 0.6371], ["Al", 0.6727, 0.977, 0.8804], ["B", 0.7464, 0.6307, 0.7944], ["Al", 0.7015, 0.2659, 0.768], ["O", 0.7605, 0.6772, 0.7668], ["Al", 0.5333, 0.3493, 0.9401], ["N", 0.3397, 0.7183, 0.6407], ["O", 0.5657, 0.1996, 0.6816], ["O", 0.6701, 0.3289, 0.9625], ["Al", 0.4678, 0.0535, 0.8969], ["O", 0.322, 0.2196, 0.7859], ["N", 0.7607, 0.7554, 0.9119], ["Al", 0.9105, 0.4174, 0.723], ["O", 0.9538, 0.6182, 0.8633], ["Al", 0.1758, 0.6681, 0.9449], ["O", 0.1321, 0.8835, 0.847], ["O", 0.352, 0.7014, 0.9608], ["B", 0.3222, 0.2064, 0.8978], ["N", 0.8848, 0.4201, 0.9085], ["Al", 0.0211, 0.0924, 0.8806], ["O", 0.6699, 0.87, 0.6419], ["O", 0.7988, 0.7607, 0.6831], ["O", 0.0271, 0.0354, 0.9179], ["O", 0.5312, 0.1941, 0.7841], ["B", 0.1454, 0.919, 0.758], ["O", 0.3193, 0.7939, 0.7919], ["N", 0.4501, 0.2132, 0.9087], ["O", 0.2579, 0.2472, 0.6804], ["Al", 0.8369, 0.345, 0.9457], ["B", 0.3585, 0.8682, 0.7675], ["O", 0.8222, 0.9464, 0.751], ["O", 0.6139, 0.5256, 0.8058], ["B", 0.752, 0.6439, 0.9315], ["N", 0.0084, 0.4849, 0.6424], ["N", 0.6028, 0.1028, 0.8656], ["O", 0.4338, 0.8459, 0.7454], ["O", 0.5325, 0.0441, 0.6398], ["Al", 0.2423, 0.6326, 0.8139], ["B", 0.6598, 0.239, 0.8579], ["Al", 0.8367, 0.9211, 0.6641], ["O", 0.8288, 0.1934, 0.9637], ["O", 0.4203, 0.4865, 0.7612], ["O", 0.6847, 0.6022, 0.869], ["N", 0.8329, 0.7013, 0.9582], ["B", 0.2612, 0.1438, 0.6629], ["B", 0.3772, 0.0606, 0.7306], ["N", 0.1341, 0.7551, 0.6848], ["O", 0.1621, 0.8071, 0.9623], ["N", 0.9193, 0.3163, 0.6883], ["O", 0.8091, 0.405, 0.7927], ["B", 0.469, 0.4764, 0.7368], ["Al", 0.1463, 0.7377, 0.8702], ["Al", 0.5935, 0.4632, 0.8442], ["Al", 0.3004, 0.4251, 0.6628], ["Al", 0.2708, 0.4088, 0.8474], ["O", 0.9817, 0.6008, 0.7228], ["O", 0.5208, 0.4642, 0.7128], ["Al", 0.1776, 0.6162, 0.6657], ["O", 0.974, 0.0068, 0.8369], ["N", 0.0984, 0.3854, 0.919], ["N", 0.8001, 0.6108, 0.6399], ["O", 0.4646, 0.4898, 0.6413], ["O", 0.5004, 0.0016, 0.9649], ["Al", 0.1107, 0.106, 0.7038], ["O", 0.316, 0.1717, 0.9636], ["O", 0.0928, 0.2514, 0.8496], ["N", 0.9292, 0.0708, 0.6907], ["O", 0.8647, 0.6829, 0.8142], ["N", 0.1456, 0.308, 0.9656], ["Al", 0.1534, 0.1586, 0.9463], ["Al", 0.8823, 0.888, 0.9399], ["Al", 0.5858, 0.3331, 0.7074], ["N", 0.3121, 0.9918, 0.7608], ["O", 0.3074, 0.5024, 0.8124], ["O", 0.133, 0.1673, 0.7384], ["Al", 0.9055, 0.8366, 0.754], ["O", 0.1782, 0.0093, 0.6775], ["B", 0.5879, 0.1907, 0.6536], ["N", 0.061, 0.9385, 0.7814], ["B", 0.0358, 0.4739, 0.9077], ["N", 0.2591, 0.6766, 0.8527], ["O", 0.5385, 0.9374, 0.9109], ["B", 0.1599, 0.8712, 0.6667], ["O", 0.0058, 0.0083, 0.9678], ["O", 0.6874, 0.5004, 0.9201], ["O", 0.7192, 0.1071, 0.7625], ["O", 0.1716, 0.866, 0.6373], ["O", 0.7232, 0.4917, 0.6812], ["O", 0.0413, 0.1887, 0.799], ["N", 0.2954, 0.4963, 0.8826], ["B", 0.4458, 0.8904, 0.7164], ["B", 0.6924, 0.7261, 0.8835], ["B", 0.2165, 0.9886, 0.8687], ["N", 0.0614, 0.8532, 0.7317], ["B", 0.0319, 0.1502, 0.8275], ["O", 0.855, 0.0812, 0.8832], ["Al", 0.8954, 0.5238, 0.8282], ["O", 0.5165, 0.8629, 0.6952], ["O", 0.1641, 0.3304, 0.6367], ["O", 0.3308, 0.165, 0.6376], ["Al", 0.4139, 0.4262, 0.7983], ["B", 0.226, 0.3958, 0.9057], ["O", 0.4086, 0.3676, 0.8372], ["N", 0.0493, 0.538, 0.8064], ["B", 0.7792, 0.6421, 0.6699], ["O", 0.2701, 0.2936, 0.9141], ["Al", 0.7992, 0.5072, 0.8877], ["Al", 0.5252, 0.8719, 0.9474], ["B", 0.2532, 0.6056, 0.8791], ["B", 0.9575, 0.448, 0.7841], ["N", 0.2185, 0.1163, 0.8757], ["Al", 0.5029, 0.8613, 0.6572], ["O", 0.2842, 0.9272, 0.8848], ["O", 0.8537, 0.213, 0.6386], ["B", 0.0625, 0.7361, 0.7128], ["O", 0.5025, 0.471, 0.9619], ["O", 0.6727, 0.8585, 0.9625], ["B", 0.7731, 0.0283, 0.7574], ["B", 0.0918, 0.3843, 0.9507], ["B", 0.7287, 0.4624, 0.6508], ["B", 0.9307, 0.3439, 0.6551], ["O", 0.2437, 0.5182, 0.6849]]}, "structure_after_r2scan": {"lattice_angstrom": [[9.228, 5.328, 0.0], [-9.228, 5.328, 0.0], [0.0, 0.0, 45.462]], "sites_fractional": [["Si", 0.002, 0.4982, 0.6043], ["Si", 0.1653, 0.8364, 0.6023], ["Si", 0.9942, 0.9953, 0.6028], ["Si", 0.1656, 0.334, 0.6019], ["Si", 0.3325, 0.6759, 0.6045], ["Si", 0.331, 0.1672, 0.6017], ["Si", 0.4905, 0.4998, 0.6056], ["Si", 0.6681, 0.8402, 0.6035], ["Si", 0.5046, 0.0088, 0.6015], ["Si", 0.6654, 0.3327, 0.5997], ["Si", 0.8281, 0.6586, 0.6034], ["Si", 0.8395, 0.1771, 0.6022], ["C", 0.1641, 0.6688, 0.5897], ["C", 0.3348, 0.0022, 0.5889], ["C", 0.1633, 0.1634, 0.5891], ["C", 0.3317, 0.5053, 0.5894], ["C", 0.5026, 0.8394, 0.5898], ["C", 0.4972, 0.336, 0.5892], ["C", 0.6634, 0.6685, 0.5915], ["C", 0.8326, 0.0047, 0.5895], ["C", 0.6692, 0.1688, 0.5877], ["C", 0.8344, 0.4987, 0.5885], ["C", 0.9954, 0.8294, 0.5893], ["C", 0.0023, 0.3364, 0.5877], ["Si", 0.1655, 0.666, 0.5479], ["Si", 0.3337, 0.0001, 0.5472], ["Si", 0.1658, 0.1657, 0.5475], ["Si", 0.3332, 0.5014, 0.548], ["Si", 0.5006, 0.8342, 0.5476], ["Si", 0.4989, 0.3344, 0.5475], ["Si", 0.6655, 0.6669, 0.5484], ["Si", 0.8331, 0.001, 0.5476], ["Si", 0.6674, 0.1666, 0.5466], ["Si", 0.8345, 0.5002, 0.5473], ["Si", 0.9987, 0.8317, 0.5476], ["Si", 0.0005, 0.3342, 0.547], ["C", 0.1667, 0.5, 0.5337], ["C", 0.3333, 0.8333, 0.5337], ["C", 0.1667, 1.0, 0.5337], ["C", 0.3333, 0.3333, 0.5337], ["C", 0.5, 0.6667, 0.5337], ["C", 0.5, 0.1667, 0.5337], ["C", 0.6667, 0.5, 0.5337], ["C", 0.8333, 0.8333, 0.5337], ["C", 0.6667, 1.0, 0.5337], ["C", 0.8333, 0.3333, 0.5337], ["C", 0.0, 0.6667, 0.5337], ["C", 0.0, 0.1667, 0.5337], ["Si", 0.1667, 0.5, 0.492], ["Si", 0.3333, 0.8333, 0.492], ["Si", 0.1667, 1.0, 0.492], ["Si", 0.3333, 0.3333, 0.492], ["Si", 0.5, 0.6667, 0.492], ["Si", 0.5, 0.1667, 0.492], ["Si", 0.6667, 0.5, 0.492], ["Si", 0.8333, 0.8333, 0.492], ["Si", 0.6667, 1.0, 0.492], ["Si", 0.8333, 0.3333, 0.492], ["Si", 0.0, 0.6667, 0.492], ["Si", 0.0, 0.1667, 0.492], ["C", 0.1667, 0.6667, 0.4782], ["C", 0.3333, 0.0, 0.4782], ["C", 0.1667, 0.1667, 0.4782], ["C", 0.3333, 0.5, 0.4782], ["C", 0.5, 0.8333, 0.4782], ["C", 0.5, 0.3333, 0.4782], ["C", 0.6667, 0.6667, 0.4782], ["C", 0.8333, 0.0, 0.4782], ["C", 0.6667, 0.1667, 0.4782], ["C", 0.8333, 0.5, 0.4782], ["C", 0.0, 0.8333, 0.4782], ["C", 0.0, 0.3333, 0.4782], ["Si", 0.1667, 0.6667, 0.4366], ["Si", 0.3333, 0.0, 0.4366], ["Si", 0.1667, 0.1667, 0.4366], ["Si", 0.3333, 0.5, 0.4366], ["Si", 0.5, 0.8333, 0.4366], ["Si", 0.5, 0.3333, 0.4366], ["Si", 0.6667, 0.6667, 0.4366], ["Si", 0.8333, 0.0, 0.4366], ["Si", 0.6667, 0.1667, 0.4366], ["Si", 0.8333, 0.5, 0.4366], ["Si", 0.0, 0.8333, 0.4366], ["Si", 0.0, 0.3333, 0.4366], ["C", 1.0, 0.5, 0.4229], ["C", 0.1667, 0.8333, 0.4229], ["C", 0.0, 0.0, 0.4229], ["C", 0.1667, 0.3333, 0.4229], ["C", 0.3333, 0.6667, 0.4229], ["C", 0.3333, 0.1667, 0.4229], ["C", 0.5, 0.5, 0.4229], ["C", 0.6667, 0.8333, 0.4229], ["C", 0.5, 1.0, 0.4229], ["C", 0.6667, 0.3333, 0.4229], ["C", 0.8333, 0.6667, 0.4229], ["C", 0.8333, 0.1667, 0.4229], ["Si", 1.0, 0.5, 0.3813], ["Si", 0.1667, 0.8333, 0.3813], ["Si", 0.0, 0.0, 0.3813], ["Si", 0.1667, 0.3333, 0.3813], ["Si", 0.3333, 0.6667, 0.3813], ["Si", 0.3333, 0.1667, 0.3813], ["Si", 0.5, 0.5, 0.3813], ["Si", 0.6667, 0.8333, 0.3813], ["Si", 0.5, 1.0, 0.3813], ["Si", 0.6667, 0.3333, 0.3813], ["Si", 0.8333, 0.6667, 0.3813], ["Si", 0.8333, 0.1667, 0.3813], ["C", 0.1667, 0.6667, 0.3674], ["C", 0.3333, 0.0, 0.3674], ["C", 0.1667, 0.1667, 0.3674], ["C", 0.3333, 0.5, 0.3674], ["C", 0.5, 0.8333, 0.3674], ["C", 0.5, 0.3333, 0.3674], ["C", 0.6667, 0.6667, 0.3674], ["C", 0.8333, 0.0, 0.3674], ["C", 0.6667, 0.1667, 0.3674], ["C", 0.8333, 0.5, 0.3674], ["C", 0.0, 0.8333, 0.3674], ["C", 0.0, 0.3333, 0.3674], ["H", 0.1667, 0.6667, 0.3438], ["H", 0.3333, 0.0, 0.3438], ["H", 0.1667, 0.1667, 0.3438], ["H", 0.3333, 0.5, 0.3438], ["H", 0.5, 0.8333, 0.3438], ["H", 0.5, 0.3333, 0.3438], ["H", 0.6667, 0.6667, 0.3438], ["H", 0.8333, 0.0, 0.3438], ["H", 0.6667, 0.1667, 0.3438], ["H", 0.8333, 0.5, 0.3438], ["H", 0.0, 0.8333, 0.3438], ["H", 0.0, 0.3333, 0.3438], ["Si", 0.0085, 0.4952, 0.0007], ["Si", 0.1653, 0.8282, 0.9984], ["Si", 0.0008, 0.9987, 0.0036], ["Si", 0.1641, 0.3271, 0.0023], ["Si", 0.3389, 0.6697, 0.9997], ["Si", 0.3303, 0.1639, 0.0], ["Si", 0.5004, 0.4934, 0.9977], ["Si", 0.669, 0.8346, 0.9995], ["Si", 0.4993, 0.0016, 0.0006], ["Si", 0.6667, 0.3298, 0.0005], ["Si", 0.8334, 0.6692, 0.996], ["Si", 0.8328, 0.1683, 0.9998], ["C", 0.1707, 0.6659, 0.0136], ["C", 0.3302, 0.997, 0.0131], ["C", 0.1681, 0.1642, 0.0159], ["C", 0.3359, 0.5, 0.0123], ["C", 0.5024, 0.8341, 0.0138], ["C", 0.5003, 0.3297, 0.0136], ["C", 0.6657, 0.6645, 0.012], ["C", 0.8328, 0.0005, 0.0139], ["C", 0.6662, 0.1658, 0.0145], ["C", 0.8372, 0.5005, 0.0111], ["C", 0.9996, 0.8289, 0.0134], ["C", 0.9991, 0.3295, 0.0157], ["Si", 0.1676, 0.6666, 0.0552], ["Si", 0.3322, 0.9993, 0.0549], ["Si", 0.1673, 0.1662, 0.0563], ["Si", 0.3345, 0.5009, 0.0547], ["Si", 0.5003, 0.833, 0.0553], ["Si", 0.5, 0.3325, 0.0551], ["Si", 0.6664, 0.6661, 0.0543], ["Si", 0.8326, 0.0003, 0.0554], ["Si", 0.6666, 0.1666, 0.0555], ["Si", 0.8342, 0.5006, 0.0543], ["Si", 0.9997, 0.8315, 0.055], ["Si", 0.9992, 0.3324, 0.0561], ["C", 0.1667, 0.5, 0.0691], ["C", 0.3333, 0.8333, 0.0691], ["C", 0.1667, 1.0, 0.0691], ["C", 0.3333, 0.3333, 0.0691], ["C", 0.5, 0.6667, 0.0691], ["C", 0.5, 0.1667, 0.0691], ["C", 0.6667, 0.5, 0.0691], ["C", 0.8333, 0.8333, 0.0691], ["C", 0.6667, 1.0, 0.0691], ["C", 0.8333, 0.3333, 0.0691], ["C", 0.0, 0.6667, 0.0691], ["C", 0.0, 0.1667, 0.0691], ["Si", 0.1667, 0.5, 0.1108], ["Si", 0.3333, 0.8333, 0.1108], ["Si", 0.1667, 1.0, 0.1108], ["Si", 0.3333, 0.3333, 0.1108], ["Si", 0.5, 0.6667, 0.1108], ["Si", 0.5, 0.1667, 0.1108], ["Si", 0.6667, 0.5, 0.1108], ["Si", 0.8333, 0.8333, 0.1108], ["Si", 0.6667, 1.0, 0.1108], ["Si", 0.8333, 0.3333, 0.1108], ["Si", 0.0, 0.6667, 0.1108], ["Si", 0.0, 0.1667, 0.1108], ["C", 0.1667, 0.6667, 0.1246], ["C", 0.3333, 0.0, 0.1246], ["C", 0.1667, 0.1667, 0.1246], ["C", 0.3333, 0.5, 0.1246], ["C", 0.5, 0.8333, 0.1246], ["C", 0.5, 0.3333, 0.1246], ["C", 0.6667, 0.6667, 0.1246], ["C", 0.8333, 0.0, 0.1246], ["C", 0.6667, 0.1667, 0.1246], ["C", 0.8333, 0.5, 0.1246], ["C", 0.0, 0.8333, 0.1246], ["C", 0.0, 0.3333, 0.1246], ["Si", 0.1667, 0.6667, 0.1662], ["Si", 0.3333, 0.0, 0.1662], ["Si", 0.1667, 0.1667, 0.1662], ["Si", 0.3333, 0.5, 0.1662], ["Si", 0.5, 0.8333, 0.1662], ["Si", 0.5, 0.3333, 0.1662], ["Si", 0.6667, 0.6667, 0.1662], ["Si", 0.8333, 0.0, 0.1662], ["Si", 0.6667, 0.1667, 0.1662], ["Si", 0.8333, 0.5, 0.1662], ["Si", 0.0, 0.8333, 0.1662], ["Si", 0.0, 0.3333, 0.1662], ["C", 1.0, 0.5, 0.1799], ["C", 0.1667, 0.8333, 0.1799], ["C", 0.0, 0.0, 0.1799], ["C", 0.1667, 0.3333, 0.1799], ["C", 0.3333, 0.6667, 0.1799], ["C", 0.3333, 0.1667, 0.1799], ["C", 0.5, 0.5, 0.1799], ["C", 0.6667, 0.8333, 0.1799], ["C", 0.5, 1.0, 0.1799], ["C", 0.6667, 0.3333, 0.1799], ["C", 0.8333, 0.6667, 0.1799], ["C", 0.8333, 0.1667, 0.1799], ["Si", 1.0, 0.5, 0.2215], ["Si", 0.1667, 0.8333, 0.2215], ["Si", 0.0, 0.0, 0.2215], ["Si", 0.1667, 0.3333, 0.2215], ["Si", 0.3333, 0.6667, 0.2215], ["Si", 0.3333, 0.1667, 0.2215], ["Si", 0.5, 0.5, 0.2215], ["Si", 0.6667, 0.8333, 0.2215], ["Si", 0.5, 1.0, 0.2215], ["Si", 0.6667, 0.3333, 0.2215], ["Si", 0.8333, 0.6667, 0.2215], ["Si", 0.8333, 0.1667, 0.2215], ["C", 0.1667, 0.6667, 0.2354], ["C", 0.3333, 0.0, 0.2354], ["C", 0.1667, 0.1667, 0.2354], ["C", 0.3333, 0.5, 0.2354], ["C", 0.5, 0.8333, 0.2354], ["C", 0.5, 0.3333, 0.2354], ["C", 0.6667, 0.6667, 0.2354], ["C", 0.8333, 0.0, 0.2354], ["C", 0.6667, 0.1667, 0.2354], ["C", 0.8333, 0.5, 0.2354], ["C", 0.0, 0.8333, 0.2354], ["C", 0.0, 0.3333, 0.2354], ["H", 0.1667, 0.6667, 0.2589], ["H", 0.3333, 0.0, 0.2589], ["H", 0.1667, 0.1667, 0.2589], ["H", 0.3333, 0.5, 0.2589], ["H", 0.5, 0.8333, 0.2589], ["H", 0.5, 0.3333, 0.2589], ["H", 0.6667, 0.6667, 0.2589], ["H", 0.8333, 0.0, 0.2589], ["H", 0.6667, 0.1667, 0.2589], ["H", 0.8333, 0.5, 0.2589], ["H", 0.0, 0.8333, 0.2589], ["H", 0.0, 0.3333, 0.2589], ["N", 0.1589, 0.622, 0.9036], ["O", 0.7194, 0.3259, 0.7329], ["O", 0.9579, 0.3716, 0.7587], ["O", 0.4263, 0.1884, 0.7287], ["Al", 0.0048, 0.861, 0.8208], ["O", 0.3874, 0.9635, 0.7103], ["B", 0.915, 0.1801, 0.6899], ["N", 0.0352, 0.4791, 0.9625], ["O", 0.6388, 0.7937, 0.8705], ["O", 0.9685, 0.969, 0.6379], ["Al", 0.1355, 0.1242, 0.7753], ["B", 0.3962, 0.1279, 0.7789], ["N", 0.7113, 0.3739, 0.8526], ["N", 0.6638, 0.3191, 0.6375], ["Al", 0.6715, 0.9676, 0.8813], ["B", 0.7452, 0.6139, 0.7947], ["Al", 0.7066, 0.2521, 0.7689], ["O", 0.7614, 0.6578, 0.7669], ["Al", 0.529, 0.3429, 0.941], ["N", 0.3394, 0.7128, 0.6409], ["O", 0.566, 0.1909, 0.6819], ["O", 0.6685, 0.3252, 0.9631], ["Al", 0.4684, 0.0469, 0.8975], ["O", 0.3248, 0.2037, 0.7865], ["N", 0.7677, 0.75, 0.9116], ["Al", 0.9094, 0.4023, 0.7233], ["O", 0.9545, 0.6094, 0.8638], ["Al", 0.1746, 0.6641, 0.9454], ["O", 0.1304, 0.8736, 0.8477], ["O", 0.3502, 0.6982, 0.9614], ["B", 0.3217, 0.198, 0.8982], ["N", 0.8852, 0.4159, 0.9091], ["Al", 0.0209, 0.084, 0.8808], ["O", 0.6691, 0.8641, 0.6418], ["O", 0.7995, 0.7534, 0.6837], ["O", 0.0295, 0.0294, 0.918], ["O", 0.5345, 0.1775, 0.7844], ["B", 0.1474, 0.9006, 0.7589], ["O", 0.3225, 0.7805, 0.7917], ["N", 0.4497, 0.2061, 0.9093], ["O", 0.2596, 0.2445, 0.6804], ["Al", 0.8345, 0.3401, 0.9463], ["B", 0.363, 0.8569, 0.7676], ["O", 0.8201, 0.9256, 0.7519], ["O", 0.612, 0.5111, 0.8063], ["B", 0.7541, 0.6376, 0.9318], ["N", 0.0075, 0.4798, 0.6425], ["N", 0.6033, 0.0937, 0.8663], ["O", 0.4413, 0.8376, 0.7455], ["O", 0.5319, 0.0381, 0.6399], ["Al", 0.2433, 0.6218, 0.8143], ["B", 0.6601, 0.2298, 0.8585], ["Al", 0.834, 0.9117, 0.6641], ["O", 0.8274, 0.19, 0.9642], ["O", 0.4171, 0.4694, 0.7619], ["O", 0.6822, 0.5925, 0.8695], ["N", 0.8335, 0.6974, 0.9586], ["B", 0.2631, 0.1392, 0.6634], ["B", 0.3769, 0.0478, 0.7311], ["N", 0.1378, 0.7497, 0.6847], ["O", 0.1595, 0.8026, 0.9626], ["N", 0.9158, 0.3065, 0.6879], ["O", 0.8079, 0.3891, 0.7945], ["B", 0.4679, 0.4619, 0.7376], ["Al", 0.1468, 0.7295, 0.8706], ["Al", 0.592, 0.4518, 0.845], ["Al", 0.3013, 0.422, 0.6625], ["Al", 0.2699, 0.3976, 0.8481], ["O", 0.9855, 0.5838, 0.7211], ["O", 0.5232, 0.4522, 0.7139], ["Al", 0.177, 0.6094, 0.6657], ["O", 0.9729, 0.9953, 0.8374], ["N", 0.0951, 0.3763, 0.9189], ["N", 0.7989, 0.6045, 0.6403], ["O", 0.4648, 0.4866, 0.6414], ["O", 0.5, 0.9983, 0.9651], ["Al", 0.1108, 0.1066, 0.7032], ["O", 0.3184, 0.1711, 0.9639], ["O", 0.0907, 0.2401, 0.8499], ["N", 0.9256, 0.0616, 0.691], ["O", 0.862, 0.6697, 0.8148], ["N", 0.1452, 0.3042, 0.9657], ["Al", 0.1539, 0.1546, 0.9466], ["Al", 0.886, 0.8818, 0.9398], ["Al", 0.5869, 0.321, 0.7082], ["N", 0.3149, 0.978, 0.7615], ["O", 0.3053, 0.4886, 0.8129], ["O", 0.1319, 0.1491, 0.7388], ["Al", 0.9072, 0.8182, 0.7544], ["O", 0.1799, 0.0052, 0.6785], ["B", 0.5878, 0.1839, 0.6537], ["N", 0.0633, 0.9235, 0.7821], ["B", 0.0351, 0.4667, 0.9078], ["N", 0.2599, 0.6682, 0.853], ["O", 0.5375, 0.9302, 0.9115], ["B", 0.1611, 0.8664, 0.667], ["O", 0.0059, 0.0046, 0.9678], ["O", 0.6865, 0.4938, 0.9207], ["O", 0.7249, 0.0922, 0.764], ["O", 0.1698, 0.8631, 0.6376], ["O", 0.725, 0.485, 0.6816], ["O", 0.0466, 0.177, 0.7992], ["N", 0.2941, 0.4867, 0.8831], ["B", 0.4515, 0.8821, 0.7165], ["B", 0.6934, 0.7179, 0.8838], ["B", 0.2172, 0.9808, 0.8689], ["N", 0.064, 0.8299, 0.7335], ["B", 0.033, 0.1383, 0.8277], ["O", 0.8541, 0.071, 0.8836], ["Al", 0.8959, 0.5129, 0.8291], ["O", 0.5237, 0.8581, 0.695], ["O", 0.164, 0.3267, 0.6369], ["O", 0.333, 0.1604, 0.6382], ["Al", 0.4119, 0.4114, 0.7991], ["B", 0.2226, 0.3859, 0.906], ["O", 0.4071, 0.3552, 0.838], ["N", 0.0499, 0.528, 0.8067], ["B", 0.7798, 0.6351, 0.6702], ["O", 0.268, 0.2851, 0.9144], ["Al", 0.7983, 0.5007, 0.8883], ["Al", 0.523, 0.8668, 0.9481], ["B", 0.2539, 0.5973, 0.8794], ["B", 0.9562, 0.4356, 0.7852], ["N", 0.219, 0.108, 0.876], ["Al", 0.5031, 0.8551, 0.6571], ["O", 0.2862, 0.9203, 0.885], ["O", 0.853, 0.2068, 0.6385], ["B", 0.0663, 0.7221, 0.7128], ["O", 0.5026, 0.4685, 0.9624], ["O", 0.669, 0.8525, 0.9629], ["B", 0.7743, 0.0104, 0.758], ["B", 0.0896, 0.3782, 0.9507], ["B", 0.7295, 0.4561, 0.6512], ["B", 0.93, 0.338, 0.6548], ["O", 0.2431, 0.5116, 0.6852]]}, "definitions": "The barrier for holes is the channel's valence edge less the insulator's, and that for electrons is the insulator's conduction edge less the channel's. By our own rule, the glass's valence edge passes over one filled level for every 20 anions, which in oxides usually puts it 0.2 to 0.7 eV under the highest, and with nitrogen can put it further. Its conduction edge passes over up to as many empty levels that are spread over fewer than ten atoms.", "run_times": ["r²SCAN and HSE06 on the channel's crystal (8 atoms): 8 s on 16 vCPUs (Intel Xeon).", "melt, quench and vibrations of the glass with PET-MAD, 6 runs (134 atoms): 3,518 to 6,356 s each on 4 vCPUs (AMD EPYC).", "r²SCAN relaxation of the glass in the DFT code, 6 runs (134 atoms): 129 to 418 s each on 16 vCPUs (AMD EPYC, Intel Xeon).", "levels of the glass in the DFT code, once with HSE06 and twice with dielectric-dependent PBE0, 6 runs (134 atoms): 173 to 423 s each on 16 vCPUs (AMD EPYC, Intel Xeon).", "melt and quench of the insulator on the channel with PET-MAD, 10 runs (303 atoms): 1,075 to 1,946 s each on 16 vCPUs (AMD EPYC, Intel Xeon).", "r²SCAN relaxation of the stack in the DFT code, 10 runs (399 atoms): 224 to 490 s each on 16 vCPUs (Intel Xeon)."]}